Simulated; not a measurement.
{"material": "amorphous SiO₂/largely crystalline HfO₂ with an oxide layer of 50% Li and 50% U", "family": "dipole layers between amorphous silica and largely crystalline hafnia", "design": {"dopant": "Li", "codopant": "U", "share": 50}, "added_cations_1e14_per_cm2": {"Li": 3.63, "U": 3.63}, "method": "Learned potentials made this structure. NEP89 quenched the two films, and PET-MAD relaxed them, and then, with every mass set to 25 u, melted the middle of the stack at 5000 K, held it at 3200 K for 4.5 ps, cooled it to 1400 K in 9 ps and then to 100 K, and relaxed it. r²SCAN at 500 eV (PAW, Γ point, dipole correction) then relaxed it for up to 12 steps, towards 0.12 eV/Å. Atoms tagged 0 stayed where the potentials put them, and those tagged 2 moved as one body. The undoped stacks' and crystalline oxides' values were calculated beforehand in the DFT code, with the same PAW files. A threshold shift is the vacuum step of a blank, which is the same stack with a layer of HfO₂, less this stack's.", "check_against_measurements": "This method missed its check: for six elements, differences between mean shifts were 0.32 V off, where 0.25 was allowed and predicting no change gives 0.44. That supports a large change's direction, and not its size. The other quantities are unchecked. No measured shift was compared for Li. No measured shift was compared for U.", "limits": "There is no silicon channel, gate metal or fixed charge, and the layer was put at the interface by hand. The potentials have no explicit long-range electrostatics. PET-MAD's energies favour large dipoles more than r²SCAN's do, so it probably exaggerates differences between layers. The slab's free faces can set its gap. The melt's height is fixed by an assumed volume for each oxide, which the added thickness mostly repeats.", "note": "This is one small glass. Its step scatters from glass to glass by 0.6 to 1.2 V, depending on the layer, so only the mean of many is a prediction. A state's shares are as the DFT code divides it among the atoms, and another division would give other shares.", "zero_of_the_shifts": "The blank only adds HfO₂ to HfO₂, which should shift nothing, yet its vacuum step lies 0.26 ± 0.05 V from that of the stack with no layer, for an unknown cause. So the zero of these shifts is unsure by about that much, and those from the blank were mostly more negative than the measured ones.", "threshold_shift_of_all_cells_V": {"mean": -0.603, "standard_error": 0.077, "cells": 122, "mean_from_the_stack_with_no_layer": -0.338}, "r2SCAN": {"vacuum_step_hafnia_less_silica_eV": -1.339, "slab_gap_eV": 1.226, "highest_filled_state_shares": {"O": 0.92, "Si": 0.05, "Hf": 0.0, "U": 0.0, "Li": 0.03}, "lowest_empty_state_shares": {"O": 0.11, "Si": 0.0, "Hf": 0.01, "U": 0.88, "Li": 0.0}, "threshold_shift_V": 0.542, "largest_force_left_eV_per_angstrom": 0.046, "dopants": {"Li": {"effective_coordination_number": 3.37, "oxygen_bond_angstrom": 2.063, "share_of_its_oxygens_on_Si": 0.27, "share_of_its_oxygens_on_Hf": 0.6}, "U": {"effective_coordination_number": 4.8, "oxygen_bond_angstrom": 2.04, "share_of_its_oxygens_on_Si": 0.14, "share_of_its_oxygens_on_Hf": 0.77}}, "Si_O_Si_bridges": 44, "oxygens_on_one_Si": 8, "O_O_bonds": 0}, "structure_from_the_learned_potentials": {"cell_angstrom": [10.5, 10.5, 29.0], "elements": "O Si O O Si O O O Si O O O Si Si O O Si O O Si Si Si O O O O O O O Si Si O O Si O Si Si O Si O O O O O O O Si O O Si O Si O Si O Si O O O Si O O O Si O O Si Si O O O O O O Hf O O Hf O Hf O Hf O O Hf O O O O O O Hf O O Hf Hf O O Hf O Hf O O O O O O Hf Hf Hf O Hf O Hf Hf O Hf O O O O Hf O O O Hf Hf O O Hf O O O Hf O O Hf O O O Hf O O O O U U O O O O O O Li O O U Li Li O O Li U O O O", "tags": "1110100111100111100000000110110111001101000010001111101001101001000010112221222212112121221121211111221121111122211211221122122112221211122212211111111111111111111111", "positions_angstrom": [[0.101, 8.869, 12.38], [9.349, 9.129, 13.363], [5.972, 6.15, 9.188], [5.727, 4.44, 7.362], [5.152, 8.514, 11.488], [9.86, 3.636, 5.962], [4.069, 10.345, 7.7], [8.236, 7.413, 10.609], [2.38, 2.875, 13.214], [6.853, 3.743, 9.671], [9.775, 3.426, 11.718], [3.89, 1.062, 5.358], [5.192, 7.603, 6.146], [7.697, 10.453, 11.435], [0.901, 4.878, 10.052], [3.177, 5.884, 9.346], [1.542, 6.171, 9.354], [2.062, 2.992, 5.711], [9.553, 6.292, 6.12], [6.739, 4.906, 8.519], [4.602, 10.347, 6.155], [10.162, 10.208, 6.588], [0.714, 2.523, 7.898], [4.682, 3.587, 5.274], [3.867, 2.398, 7.616], [8.529, 7.707, 13.263], [2.136, 1.541, 12.324], [0.279, 1.008, 5.79], [8.736, 2.066, 9.002], [8.491, 8.601, 9.473], [3.622, 2.554, 5.997], [1.194, 7.535, 10.16], [7.357, 1.519, 11.12], [8.69, 6.651, 11.992], [6.201, 0.14, 6.323], [4.479, 6.776, 8.99], [1.406, 8.329, 11.579], [0.687, 1.35, 10.231], [4.22, 1.172, 8.642], [3.322, 1.174, 9.953], [7.399, 4.626, 5.386], [4.439, 8.884, 5.448], [8.222, 4.952, 7.833], [5.248, 6.187, 5.351], [5.845, 1.427, 8.997], [1.017, 6.368, 7.827], [5.783, 4.693, 5.769], [9.318, 7.638, 8.455], [5.866, 7.942, 14.749], [0.34, 4.546, 11.574], [6.388, 9.536, 11.166], [2.051, 0.804, 10.913], [0.015, 2.832, 16.836], [8.778, 4.847, 6.286], [8.336, 10.314, 12.906], [7.301, 9.563, 6.825], [8.658, 9.953, 6.047], [0.989, 5.182, 14.9], [4.062, 5.869, 13.832], [10.303, 7.266, 7.211], [1.796, 4.234, 12.39], [10.142, 0.188, 8.142], [4.367, 7.405, 7.516], [7.201, 2.144, 9.607], [7.586, 9.566, 8.428], [0.325, 8.695, 6.557], [10.347, 1.604, 8.909], [0.586, 2.57, 6.282], [10.197, 6.033, 12.004], [6.732, 8.081, 6.423], [8.868, 9.856, 10.45], [4.454, 8.031, 10.078], [8.764, 9.444, 21.712], [5.264, 6.721, 21.911], [1.765, 8.195, 23.297], [6.307, 4.114, 14.049], [3.506, 1.799, 23.721], [0.011, 0.359, 22.191], [5.257, 4.192, 21.714], [0.011, 5.608, 22.198], [7.68, 5.483, 12.438], [5.266, 8.194, 23.301], [3.716, 5.258, 19.951], [2.167, 7.294, 12.557], [7.012, 0.357, 22.198], [3.025, 8.155, 15.075], [7.01, 1.797, 23.726], [6.807, 2.378, 16.339], [0.014, 9.49, 23.664], [1.762, 6.72, 21.909], [8.793, 0.106, 17.891], [8.904, 4.327, 19.65], [1.761, 1.471, 21.905], [0.541, 7.423, 16.458], [8.758, 2.944, 23.302], [1.593, 9.318, 19.484], [7.026, 5.073, 20.059], [1.609, 4.996, 17.938], [6.945, 1.317, 18.003], [3.965, 2.671, 16.369], [1.758, 2.943, 23.298], [7.017, 9.49, 23.674], [2.148, 7.501, 18.852], [7.135, 7.953, 19.404], [3.514, 7.051, 23.721], [3.254, 10.383, 19.452], [8.192, 8.177, 16.961], [5.306, 4.057, 19.645], [3.814, 0.915, 17.634], [4.666, 9.59, 14.555], [0.01, 1.796, 23.722], [3.512, 5.608, 22.196], [8.763, 6.721, 21.91], [9.99, 9.101, 16.718], [3.521, 6.132, 18.114], [8.761, 1.474, 21.909], [0.288, 6.403, 18.284], [0.016, 2.98, 19.832], [3.516, 9.493, 23.672], [0.015, 7.048, 23.725], [8.876, 5.577, 17.987], [8.511, 9.372, 19.625], [5.269, 9.442, 21.716], [5.262, 1.47, 21.912], [8.311, 2.746, 18.607], [8.765, 8.194, 23.299], [7.011, 5.606, 22.199], [10.382, 5.664, 20.118], [10.162, 8.324, 18.917], [3.511, 0.357, 22.195], [7.002, 4.239, 23.675], [1.768, 9.442, 21.711], [5.403, 5.125, 17.984], [5.258, 2.945, 23.3], [5.584, 10.421, 17.705], [0.006, 0.164, 20.063], [5.326, 2.516, 14.86], [8.752, 4.194, 21.717], [7.016, 7.047, 23.726], [1.758, 4.192, 21.715], [2.084, 3.553, 16.418], [0.004, 4.239, 23.671], [3.507, 4.242, 23.672], [0.98, 10.24, 17.667], [7.136, 0.27, 20.03], [6.096, 6.107, 13.896], [0.074, 1.695, 18.399], [5.663, 7.096, 12.107], [1.688, 2.727, 14.658], [2.091, 9.71, 11.079], [5.254, 2.254, 18.855], [3.959, 3.031, 13.442], [4.28, 9.247, 12.633], [3.235, 5.695, 12.101], [7.001, 5.77, 15.974], [4.935, 7.575, 17.755], [6.853, 6.821, 17.647], [8.043, 3.612, 12.116], [5.419, 9.478, 19.55], [9.856, 9.519, 14.832], [3.235, 5.415, 16.236], [7.935, 3.911, 16.478], [2.104, 6.615, 14.749], [3.536, 10.498, 15.949], [2.144, 2.186, 18.029], [5.709, 0.705, 14.267]]}, "structure_after_r2SCAN": {"cell_angstrom": [10.5, 10.5, 29.0], "elements": "O Si O O Si O O O Si O O O Si Si O O Si O O Si Si Si O O O O O O O Si Si O O Si O Si Si O Si O O O O O O O Si O O Si O Si O Si O Si O O O Si O O O Si O O Si Si O O O O O O Hf O O Hf O Hf O Hf O O Hf O O O O O O Hf O O Hf Hf O O Hf O Hf O O O O O O Hf Hf Hf O Hf O Hf Hf O Hf O O O O Hf O O O Hf Hf O O Hf O O O Hf O O Hf O O O Hf O O O O U U O O O O O O Li O O U Li Li O O Li U O O O", "tags": "1110100111100111100000000110110111001101000010001111101001101001000010112221222212112121221121211111221121111122211211221122122112221211122212211111111111111111111111", "positions_angstrom": [[0.046, 8.849, 12.289], [9.324, 9.106, 13.303], [5.973, 6.152, 9.193], [5.727, 4.44, 7.362], [5.152, 8.586, 11.46], [9.86, 3.636, 5.962], [4.069, 10.345, 7.7], [8.235, 7.439, 10.605], [2.345, 2.846, 13.185], [6.852, 3.749, 9.673], [9.73, 3.393, 11.621], [3.89, 1.062, 5.358], [5.192, 7.603, 6.146], [7.682, 10.478, 11.394], [0.898, 4.855, 10.02], [3.183, 5.87, 9.345], [1.548, 6.149, 9.338], [2.062, 2.992, 5.711], [9.553, 6.292, 6.12], [6.739, 4.906, 8.519], [4.602, 10.347, 6.155], [10.162, 10.208, 6.588], [0.714, 2.523, 7.898], [4.682, 3.587, 5.274], [3.867, 2.398, 7.616], [8.535, 7.657, 13.261], [2.144, 1.494, 12.321], [0.279, 1.008, 5.79], [8.732, 2.065, 8.979], [8.498, 8.616, 9.459], [3.622, 2.554, 5.997], [1.192, 7.507, 10.144], [7.37, 1.555, 11.115], [8.681, 6.629, 11.953], [6.201, 0.14, 6.323], [4.479, 6.776, 8.99], [1.384, 8.323, 11.539], [0.686, 1.336, 10.229], [4.22, 1.172, 8.642], [3.325, 1.168, 9.954], [7.399, 4.626, 5.386], [4.439, 8.884, 5.448], [8.222, 4.952, 7.833], [5.248, 6.187, 5.351], [5.844, 1.434, 8.996], [1.017, 6.368, 7.827], [5.783, 4.693, 5.769], [9.318, 7.638, 8.455], [5.885, 8.0, 14.81], [0.302, 4.507, 11.521], [6.345, 9.624, 11.07], [2.05, 0.786, 10.896], [0.006, 2.941, 16.761], [8.778, 4.847, 6.286], [8.276, 10.267, 12.877], [7.301, 9.563, 6.825], [8.658, 9.953, 6.047], [1.115, 5.171, 14.866], [4.112, 5.928, 13.707], [10.303, 7.266, 7.211], [1.743, 4.179, 12.348], [10.142, 0.188, 8.142], [4.367, 7.405, 7.516], [7.203, 2.153, 9.588], [7.586, 9.566, 8.428], [0.325, 8.695, 6.557], [10.347, 1.604, 8.909], [0.586, 2.57, 6.282], [10.174, 5.992, 11.97], [6.732, 8.081, 6.423], [8.865, 9.88, 10.431], [4.437, 8.017, 10.098], [8.814, 9.461, 21.603], [5.315, 6.738, 21.802], [1.816, 8.212, 23.188], [6.25, 4.212, 14.052], [3.557, 1.816, 23.611], [0.061, 0.376, 22.081], [5.308, 4.209, 21.605], [0.062, 5.625, 22.088], [7.65, 5.466, 12.378], [5.317, 8.212, 23.192], [3.773, 5.284, 19.849], [2.137, 7.305, 12.551], [7.063, 0.374, 22.089], [3.086, 8.214, 15.089], [7.06, 1.814, 23.617], [6.844, 2.433, 16.243], [0.065, 9.507, 23.555], [1.813, 6.738, 21.8], [8.851, 0.15, 17.765], [8.962, 4.349, 19.554], [1.811, 1.488, 21.796], [0.597, 7.448, 16.362], [8.809, 2.961, 23.192], [1.655, 9.362, 19.403], [7.085, 5.107, 19.929], [1.694, 5.068, 17.851], [6.985, 1.346, 17.884], [3.967, 2.768, 16.328], [1.809, 2.96, 23.189], [7.068, 9.508, 23.565], [2.218, 7.556, 18.773], [7.234, 7.94, 19.339], [3.564, 7.068, 23.611], [3.312, 10.427, 19.363], [8.275, 8.204, 16.934], [5.362, 4.1, 19.541], [3.838, 0.99, 17.564], [4.681, 9.657, 14.545], [0.061, 1.813, 23.613], [3.562, 5.625, 22.086], [8.814, 6.738, 21.801], [10.059, 9.136, 16.626], [3.586, 6.201, 18.052], [8.812, 1.491, 21.799], [0.344, 6.443, 18.202], [0.074, 2.998, 19.744], [3.567, 9.51, 23.563], [0.066, 7.066, 23.616], [8.966, 5.579, 17.88], [8.576, 9.41, 19.521], [5.32, 9.459, 21.606], [5.313, 1.487, 21.803], [8.39, 2.755, 18.507], [8.816, 8.212, 23.189], [7.062, 5.623, 22.09], [10.434, 5.683, 20.012], [10.242, 8.363, 18.826], [3.562, 0.374, 22.086], [7.052, 4.256, 23.566], [1.819, 9.459, 21.602], [5.456, 5.173, 17.873], [5.309, 2.962, 23.191], [5.607, 10.485, 17.542], [0.036, 0.209, 19.95], [5.31, 2.572, 14.817], [8.803, 4.211, 21.608], [7.066, 7.064, 23.617], [1.809, 4.209, 21.606], [2.076, 3.622, 16.318], [0.054, 4.256, 23.562], [3.558, 4.259, 23.563], [1.044, 10.282, 17.575], [7.18, 0.278, 19.896], [6.139, 6.194, 13.855], [0.092, 1.731, 18.298], [5.804, 7.244, 12.116], [1.659, 2.678, 14.628], [2.083, 9.693, 11.053], [5.307, 2.294, 18.75], [3.919, 3.064, 13.413], [4.284, 9.292, 12.622], [3.167, 5.58, 12.036], [7.112, 5.841, 15.916], [5.03, 7.636, 17.783], [6.933, 6.837, 17.602], [8.004, 3.589, 12.031], [5.434, 9.478, 19.427], [9.881, 9.521, 14.744], [3.322, 5.525, 16.142], [8.108, 3.896, 16.378], [2.184, 6.665, 14.706], [3.522, 10.621, 15.861], [2.12, 2.231, 17.941], [5.713, 0.766, 14.204]]}, "run_times": ["melt and quench of 2 cells with the learned potential PET-MAD, 64 runs (166 atoms): 2,204 to 5,526 s each on 4 vCPUs (AMD EPYC, Intel Xeon).", "r²SCAN relaxation, 127 runs (166 atoms): 460 to 5,782 s each on 16 vCPUs (AMD EPYC, Intel Xeon).", "HSE06 single point, 4 runs (166 atoms): 668 to 1,312 s each on 16 vCPUs (AMD EPYC, Intel Xeon)."]}